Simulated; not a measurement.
{"property": "XPS core-level shifts at a defect", "host": "monoclinic HfO₂", "formula": "HfO2", "space_group": "P2_1/c", "defect": "F on a site of O next to In on a site of Hf", "symbol": "F_O–In_Hf(0)", "charge": 0, "series": ["Core-level shifts of F in monoclinic HfO₂", "Core-level shifts of In in monoclinic HfO₂", "Core-level shifts of the host's atoms around a guest on a site of O next to In on a site of Hf in monoclinic HfO₂"], "method": "Every value is calculated by DFT, and not measured, in the plane-wave PAW program VASP 6.6.1. The cell has 144 sites, on a lattice from r²SCAN in our DFT code, with one mean-value k-point, a cutoff of 410 eV and the PAW files F, Hf_sv_GW, In_d and O. The start is the lowest state of this charge in an earlier search of many sites, shapes and spins, in r²SCAN and HSE06. Its relaxation is in the meta-GGA r²SCAN, as a closed shell. That state's bonds, charges and core levels are used to choose at most three atoms, within 5.5 Å of the defect. On that structure, r²SCAN, the screened hybrid HSE06 and the GGA PBEsol give each one's binding energy as the difference of two total energies (ΔSCF), without and with a whole core hole. Its electron leaves the cell, the valence electrons relax, and the atoms and the other core electrons are held. The hole has no spin, and there is no spin–orbit coupling. Such an energy holds a constant of the PAW file, so only its shift is given, from a reference in the same supercell. Our own code aligns each cell with the perfect one by its far atoms' core levels, and takes out the potential of a charged defect's images, as Kumagai and Oba's point charges (Phys. Rev. B 89, 195205) in the crystal's calculated static permittivity. Bader charges are from critic2, with the smooth valence density summed in the whole density's basins, so they can differ from all-electron ones. The warm-ups start from neutral atoms' density, which in a charged cell draws a harmless warning from VASP's mixer (BRMIX).", "definitions": "A positive shift is to a higher binding energy. It's that between two peaks of one sample, with one Fermi level, in the limit of few defects. A defect that moves the Fermi level also moves all the peaks together, which isn't counted. A charged defect's own potential is counted, with no screening by free carriers or by a nearby defect of the other sign. The initial-state part is from the Kohn–Sham core level in the ground state, and the screening part is the rest, which is negative where the electrons screen the hole better than at the reference. The final state is the one that an SCF with a closed shell reached, and there are no satellites, widths or intensities. Few atoms lie beside a dilute defect, so a shift doesn't show that its peak could be seen. A small v is a vacancy.", "lab_check": "This method missed its lab check, whose mark was a mean miss of 25%. On 36 shifts of a host's atom with one or two known bonds changed, r²SCAN's mean miss was 0.63 eV, or 56% of the measured shifts' mean size (59% in HSE06 and 52% in PBEsol). Of the 34 that were measured at 0.3 eV or more, it gave 33 the right sign and 1 almost no shift, but it gave the smaller shift of Si–H in silicon the wrong sign. All are lines of O, C, Si, Ge or As, so no metal's line was checked, and none was measured at a lone defect in a bulk crystal. They are of the same bond at a surface, at an interface or in a film, where its strain, screening and charge differ. Our shift was too large in 13 of the 14 where our defect was charged (mostly O–H), and too small in 15 of the 22 where it was neutral. On 6 shifts between two forms of a guest, mostly in heavily doped or implanted samples, r²SCAN's mean miss was 2.55 eV (89%), with every sign right. Most of that miss is from two shifts in SiO₂ between forms of opposite charge, which it made about 2.5 times too large.", "known_error": "In our tests in r²SCAN, a cell about twice as large moved 35 shifts at 16 charged defects by a mean 0.02 eV (1.5% of their mean size) and at most 0.08, and 12 shifts at 6 neutral ones by a mean 0.04 eV (6%) and at most 0.15, at a deep defect in silicon. A cutoff of 600 eV with harder PAW files for the light elements moved 20 shifts by a mean 0.01 eV (0.7%). Like atoms' core levels in the perfect cells differ by up to 0.04 eV, and mostly by under 0.01, so a shift of under 0.1 eV means little. Searching 61 defects again, with three times the random moves, found a lower state at 7 of their 183 stable charges (4%).", "notes": ["In our tests on a few gas molecules, this PAW file for Hf, with its frozen core, made Hf 4f shifts from the HfO₂ molecule's line about 0.3 eV (19%) larger than all-electron ΔSCF's in PySCF."], "lines": [{"line": "F 1s", "atom": "F1", "which": "the defect's own F", "neighbours_in_r²SCAN": "2 Hf at 2.13 to 2.15 Å, 1 In at 2.37 Å and 4 O at 2.56 to 2.70 Å", "Bader_charge_in_r²SCAN_e": -0.79, "against": "the line of F_O(+1) in the same crystal", "shift_eV": {"r²SCAN": -0.58, "HSE06": -0.59, "PBEsol": -0.58}, "agreement_between_methods": "The three methods agree on the sign. They span 0.01 eV, or 2% of their mean size.", "parts_in_r²SCAN_eV": {"initial_state": -0.55, "screening": -0.03}, "alignment_and_images_included_in_r²SCAN_eV": -0.18, "reference_sites_in_r²SCAN": [{"neighbours": "3 Hf at 2.15 to 2.28 Å and 6 O at 2.48 to 2.77 Å", "Bader_charge_e": -0.79}]}, {"line": "In 3d", "atom": "In2", "which": "the defect's own In", "neighbours_in_r²SCAN": "6 O at 2.10 to 2.33 Å and 1 F at 2.37 Å", "Bader_charge_in_r²SCAN_e": 2.02, "against": "the line of In_Hf(-1) in the same crystal", "shift_eV": {"r²SCAN": 0.45, "HSE06": 0.47, "PBEsol": 0.43}, "agreement_between_methods": "The three methods agree on the sign. They span 0.04 eV, or 9% of their mean size.", "parts_in_r²SCAN_eV": {"initial_state": 0.43, "screening": 0.02}, "alignment_and_images_included_in_r²SCAN_eV": 0.19, "reference_sites_in_r²SCAN": [{"neighbours": "7 O at 2.10 to 2.39 Å", "Bader_charge_e": 2.01}]}, {"line": "Hf 4f", "atom": "Hf7", "which": "the Hf whose bonds the defect changes most, or one of several such, which is on or near a site of its own, 2.1 Å from the nearest part of the defect", "neighbours_in_r²SCAN": "6 O at 2.05 to 2.19 Å and 1 F at 2.15 Å", "Bader_charge_in_r²SCAN_e": 2.67, "against": "the line of Hf in the perfect crystal", "shift_eV": {"r²SCAN": 0.32, "HSE06": 0.34, "PBEsol": 0.3}, "agreement_between_methods": "The three methods agree on the sign. They span 0.04 eV, or 13% of their mean size.", "parts_in_r²SCAN_eV": {"initial_state": 0.29, "screening": 0.03}, "alignment_and_images_included_in_r²SCAN_eV": 0.01, "reference_sites_in_r²SCAN": [{"neighbours": "7 O at 2.04 to 2.25 Å", "Bader_charge_e": 2.65}]}], "structure_in_r²SCAN": {"shape": "One F lies on a 3-fold site of O, with 2 Hf at 2.13 to 2.15 Å, 1 In at 2.37 Å and 4 O at 2.56 to 2.70 Å. One In lies on a 7-fold site of Hf, with 6 O at 2.10 to 2.33 Å and 1 F at 2.37 Å. Those two atoms are 2.37 Å apart. The site of O that holds F is of kind 2 of 2, which has 3 Hf at 2.04 to 2.14 Å in the perfect crystal.", "largest_force_eV_per_Å": 0.02, "triplet_above_the_closed_shell_at_this_structure_and_k_point_eV": 4.72, "nearest_and_most_shifted_atoms": {"columns": "atom, x, y and z (Å from the defect's middle), Bader charge (e), and initial-state shift (eV; F 1s, Hf 4f, In 3d and O 1s) from its own site in the perfect crystal, or for one of the defect's own atoms from its reference", "rows": ["F1 0.413 -0.386 1.040 -0.79 -0.55", "In2 -0.413 0.387 -1.040 +2.02 +0.43", "O3 1.369 1.407 -0.613 -1.28 -0.02", "O4 0.744 -1.248 -1.678 -1.28 -0.18", "Hf5 2.168 0.805 1.219 +2.65 +0.15", "O6 -1.112 1.826 -2.450 -1.33 -0.05", "Hf7 -0.927 -1.934 1.682 +2.67 +0.29", "O8 -1.916 -0.835 0.071 -1.35 -0.03", "O9 -1.519 1.890 0.238 -1.33 -0.07", "O10 -1.617 -0.772 -2.668 -1.34 -0.27", "O11 -0.114 -1.190 3.515 -1.30 +0.04", "O12 0.858 -2.913 1.897 -1.30 +0.06", "O13 0.860 2.194 1.939 -1.30 +0.05", "O14 2.696 -0.716 2.614 -1.35 +0.06", "O15 3.122 -0.798 0.010 -1.36 +0.03", "O16 -2.438 -0.740 2.635 -1.35 +0.03", "Hf17 0.006 -1.846 -3.572 +2.65 -0.10", "O18 3.208 1.796 2.834 -1.35 +0.14", "O19 3.677 1.873 0.241 -1.34 +0.12", "O20 -1.931 -3.394 2.840 -1.35 +0.24"]}, "references": {"F_O(+1)": "One F lies on a 3-fold site of O, with 3 Hf at 2.15 to 2.28 Å and 6 O at 2.48 to 2.77 Å. The site of O that holds F is of kind 2 of 2, which has 3 Hf at 2.04 to 2.14 Å in the perfect crystal.", "In_Hf(-1)": "One In lies on a 7-fold site of Hf, with 7 O at 2.10 to 2.39 Å."}, "primitive_cell_Å": ["5.1136 0.0000 -0.0068", "0.0000 5.1816 0.0000", "-0.8647 0.0000 5.2237"], "supercell_matrix": [[-1, 2, -1], [1, 2, 1], [2, -1, -1]], "nearest_image_Å": 12.4}, "run_times": ["r²SCAN relaxation in VASP, with core levels and a triplet's single point, 2 runs (144 atoms): 991 to 1,219 s each on 16 vCPUs (AMD EPYC, Intel Xeon).", "r²SCAN relaxation of the perfect cell in VASP, with core levels and Bader charges (144 atoms): 341 s on 16 vCPUs (AMD EPYC).", "r²SCAN relaxation in VASP, with core levels, a triplet's single point and Bader charges (144 atoms): 707 s on 16 vCPUs (AMD EPYC).", "r²SCAN single point in VASP, and its Bader charges in critic2, 4 runs (144 atoms): 184 to 371 s each on 16 vCPUs (AMD EPYC).", "r²SCAN single points without a core hole and with each, in VASP, from a semilocal warm-up, 5 runs (144 atoms): 580 to 1,578 s each on 16 vCPUs (AMD EPYC).", "HSE06 single point without a core hole, in VASP, from a semilocal warm-up, 4 runs (144 atoms): 1,096 to 1,950 s each on 16 vCPUs (AMD EPYC, Intel Xeon).", "HSE06 single point with a core hole, in VASP, from a semilocal warm-up, 8 runs (144 atoms): 1,254 to 1,805 s each on 16 vCPUs (AMD EPYC, Intel Xeon).", "PBEsol single points without a core hole and with each, in VASP, from a semilocal warm-up, 5 runs (144 atoms): 286 to 809 s each on 16 vCPUs (AMD EPYC).", "PBEsol single point without a core hole, in VASP, from a semilocal warm-up (144 atoms): 222 s on 16 vCPUs (AMD EPYC)."]}